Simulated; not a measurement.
{"formula": "LaMoO4F", "space_group": "C2/m", "property": "surface energy and band edges", "of": {"face": "(1 1 0)", "termination": "half a plane of O, with half a plane of O at 0.33 Å and Mo at 1.09 Å beneath it as cut"}, "method": {"name": "r²SCAN on a slab, with HSE06 for the band edges that are marked so", "program": "dft", "known_error": "In our tests on ten faces, ionisation energies were on average 0.4 eV off in HSE06 and 0.8 in r²SCAN, and up to 1.1 and 1.7 too low (MgO), and seven faces' affinities 0.3 and 0.4 eV off on average, and up to 0.9 and 1.2; the surface energy is untested."}, "notes": ["The band edges are the crystal's own, and leave out the face's states in the gap.", "The cut isn't flat, but goes round some atoms.", "The cut breaks 9.2 La–O (2.47 to 2.49 Å) bonds per nm², for the two new faces together.", "The slab is bare and stoichiometric. A learned potential (PET-OMat) chose its cut and starting positions, from which r²SCAN relaxed it, with its middle held. A reconstruction may have been missed.", "The remaining notes are on the crystal's structure and ground state.", "In a wide-gap oxide of Ti, V, Nb, Ta, Mo or W, the gap in r²SCAN is typically 0 to 15% below the measured edge of absorption, by our tests."], "values": {"surface_energy_J_per_m2": 0.6, "ionisation_energy_eV": 8.67, "electron_affinity_eV": 4.43, "ionisation_energy_hse06_eV": 9.46, "electron_affinity_hse06_eV": 4.14, "gap_at_face_eV": 3.68, "filled_surface_states_above_valence_top_eV": 0.56, "tensile_surface_stress_averaged_over_directions_N_per_m": 0.9, "outer_atoms_move_out_from_slab_middle_A": {"O": 0.07}}, "structure": {"cell": {"a": 9.975, "b": 7.667, "c": 7.151, "beta": 107.74}, "sites": [["La", "4i", 0.2054, 0, 0.1101], ["Mo", "4i", 0.3501, 0, 0.7249], ["O", "4i", 0.2674, 0, 0.4719], ["O", "4i", 0.4671, 0, 0.2251], ["O", "8j", 0.2033, 0.3195, 0.157], ["F", "4i", 0.013, 0, 0.8248]], "relaxed_in": "r²SCAN", "starting_structure": "a calculated one from the Alexandria database", "slab": {"atoms": 42, "thickness_A": 17.9, "surface_cell": {"a": 6.29, "b": 7.15, "gamma": 104.0}}}, "ground_state": {"method": "r²SCAN", "program": "dft", "energy_above_hull_meV_per_atom": 29, "magnetic_order": "none"}, "notes_on_the_results": {"notes": ["Another cut of this face gives 0.52 J/m².", "The remaining notes are on the crystal's structure and ground state.", "Another structure of this formula, one built by analogy with a form of SmMoO₄F, in space group P2_1/c, lies 19 meV per atom below the crystal."]}, "run_times": {"this_property": ["The learned potential PET-OMat, first guess at the structure, which DFT may not use (14 atoms): 12 s on 4 vCPUs (AMD EPYC).", "The learned potential PET-OMat, screening and relaxations of candidate slabs, 3 runs (at most 128 atoms): from 2.1 min (1 face) to 6.8 min (13 faces) on 16 vCPUs, summing to 12 min.", "r²SCAN relaxation in a fixed cell, 8 runs (cell with vacuum): from 10 s (28 atoms, 9 k-points, 6 steps) to 73 s (70 atoms, 6 k-points, 10 steps) on 16 vCPUs, summing to 4.6 min.", "r²SCAN single point, 9 runs (cell with vacuum): from 8 s (28 atoms, 12 k-points) to 33 s (42 atoms, 16 k-points) on 16 vCPUs, summing to 2.5 min.", "r²SCAN single point, 6 runs: from 19 s (28 atoms, 4 k-points, cell with vacuum) to 23 s (14 atoms, 60 k-points) on 4 vCPUs (Intel Xeon), summing to 2.1 min.", "r²SCAN single point with band energies, 4 runs (cell with vacuum): from 20 s (42 atoms, 16 k-points, bands at 13 k-points) to 68 s (70 atoms, 12 k-points, bands at 20 k-points) on 16 vCPUs, summing to 2.8 min.", "r²SCAN single point with band energies, 2 runs (14 atoms, bands at 1 k-point): 14 s (3×3×3 k-mesh) and 15 s (30 k-points) on 4 vCPUs (Intel Xeon).", "HSE06 single point with band energies (14 atoms, 3×3×3 k-mesh, bands at 3 k-points): 13 s on 16 vCPUs (AMD EPYC).", "HSE06 single point, 4 runs (4 k-points, cell with vacuum): from 18 s (28 atoms) to 72 s (42 atoms) on 16 vCPUs, summing to 3.3 min.", "Together these used 7.0 vCPU-hours.", "These runs were for 4 cuts of its faces together."]}}